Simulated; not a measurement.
{"formula": "CaCuGa2", "space_group": "R-3m", "property": "orbital make-up of the electronic states", "method": {"name": "r²SCAN, with Löwdin's projections of the states", "program": "our DFT code", "known_error": "In our tests on 61 crystals, our DFT code and VASP agreed within 0.05 eV on a centre and 1 point on a share nine times in ten, but another choice of orbitals often changes a share by 10 to 60% of itself, and typically moves a centre by 0.1 eV, or by 0.3 for an early metal's d and 0.7 for a metal's p."}, "notes": ["Our DFT code projects the states on free atoms' orbitals, made orthogonal by Löwdin's method, and our own script averages over energy, so counts and shares are approximate.", "A shell's centre is the mean energy of the middle 80% of its filled states, over all its element's atoms, and its marks are the means around their 10% and 90% points. Its count includes its share of the bonds, so a formally empty shell has one too.", "Energies are from the Fermi level, and states are counted down to −12 eV, or −17 for Ga 4s and Ga 4p. A shell may have gaps between its marks, so its centre is a mean and needn't be a level. Weight in a distant band can pull a mark far out, and the centre too.", "Densities of states are of both spins, and are converged to about 5%, except beside narrow peaks and in dips. Those at the Fermi level are averaged over about 0.1 eV, so beside a steep edge they take in its tail.", "The rest of the states lies in shells that aren't named, such as most elements' outer s, or in no orbital, as between the atoms. Most metals' empty p shells aren't projected on, so their neighbours' counts and shares take in part of that weight.", "The empty d shell of Ca is projected on for the shares, and not for the counts.", "The d shell of Ca is wide enough to take in part of the neighbours' states, so its weight at the Fermi level can be too high."], "caution": "The crystal's structure or ground state is in some doubt; see the notes after the results.", "values": {"filled_shells": {"Cu 3d": {"electrons_per_atom": 9.7, "centre_eV": -3.34, "lower_mark_eV": -4.2, "upper_mark_eV": -2.5}, "Ga 4s": {"electrons_per_atom": 1.3, "centre_eV": -6.1, "lower_mark_eV": -9.3, "upper_mark_eV": -1.6}, "Ga 4p": {"electrons_per_atom": 2.6, "centre_eV": -2.59, "lower_mark_eV": -7.0, "upper_mark_eV": -0.4}}, "states_at_the_fermi_level_per_eV_per_atom": 0.36, "mean_states_per_eV_per_atom_in_ranges_from_the_fermi_level": {"−1.5 to 0 eV": 0.51, "−0.3 to 0 eV": 0.52, "0 to 0.3 eV": 0.32, "0 to 1.5 eV": 0.3}, "shares_at_the_fermi_level_percent": {"Ga 4p": 56, "Ca 3d": 25, "Cu 3d": 7, "Ga 4s": 6, "the rest": 6}, "states_at_the_fermi_level_per_eV_per_atom_of_its_element": {"Ca 3d": 0.37, "Cu 3d": 0.1, "Ga 4s": 0.041, "Ga 4p": 0.4}}, "structure": {"cell": {"a": 4.139, "c": 16.134}, "sites": [["Ca", "3a", 0, 0, 0], ["Cu", "3b", 0, 0, 0.5], ["Ga", "6c", 0, 0, 0.2082]], "relaxed_in": "r²SCAN", "starting_structure": "a calculated one from the Alexandria database"}, "ground_state": {"method": "r²SCAN", "program": "our DFT code", "energy_above_hull_meV_per_atom": 62, "magnetic_order": "none"}, "notes_on_the_results": {"notes": ["Within 1.5 eV of the Fermi level the density of states, per eV and atom and averaged over about 0.1 eV, is highest (0.65) at −0.30 eV. It stays above half of that from −1.98 to +0.13 eV, which reaches beyond those 1.5 eV. Within 1.5 eV of the Fermi level it is lowest (0.27) at +1.40 eV.", "The remaining notes are on the crystal's structure and ground state.", "Another structure of this formula, one built by analogy in space group Cmcm, lies 40 meV per atom below the crystal."]}, "run_times": {"this_property": ["Our DFT code, r²SCAN single point with density of states, 2 runs (4 atoms, 10×10×10 k-mesh, 19×19×19 k-mesh for the density of states): 8 to 14 s each on 16 vCPUs (Intel Xeon).", "Of these, the runs added for the analysis of the shells (methods run: r²SCAN) used 2.1 vCPU-minutes.", "Of these, the runs added for the analysis of the Fermi level (methods run: r²SCAN) used 3.7 vCPU-minutes.", "A calculation may also rest on runs that weren't added for it."]}}